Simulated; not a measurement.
{"material": "amorphous Ti₀.₈B₀.₂O₁.₉ on GaN", "family": "amorphous insulators on GaN and silicon carbide", "design": {"channel": "GaN", "host": "Ti", "guest": "B", "share": 0.2, "nitrogen": 0}, "what": "one periodic stack of amorphous Ti₀.₈B₀.₂O₁.₉ and GaN(0001), with two interfaces", "formula": "Ga120Ti32B8H18N120O85", "method": "Quenched from the melt with the learned potential PET-MAD, and partly relaxed in r²SCAN with the channel's inner planes held. The barriers use this stack's line-up, HSE06 edges for the channel, and dielectric-dependent PBE0 edges for the vibrating glass. The channel is two mirrored halves, whose backs are capped with hydrogen and face each other across a gap.", "check_against_measurements": {"summary": "Barriers for holes were compared with 18 photoemission values from three groups, mostly of simple oxides on GaN. A change of insulator within one group's values was 0.63 eV off, against 1.03 eV for predicting no change, but among the metal oxides alone it was hardly better than predicting no change. Barriers for electrons failed the same check (1.6 eV off, no better than no change), and oxynitrides, the interface's own dipole and the other properties are unchecked.", "properties": {"barrier for holes": {"bar": "missed, with an error in a change of 0.63 eV, where 0.5 was allowed and predicting no change gives 1.03", "least_change_taken_as_resolved": "0.65 eV"}}, "failed": {"barrier for electrons": "an error in a change of 1.63 eV, against a bar of 0.50 and 1.60 for predicting no change"}}, "known_limit": "Against 12 measured cases on GaN and SiC, ten of this method's conduction edges were within about 0.8 eV, as often high as low. MgO's was about 3 eV too low, and that of an oxide of Al and Ti 1.5 eV too high. So a change in the barrier for electrons between insulators was no better than predicting none.", "caveats": ["By our own rule, a cell is partly crystallised if its cations' strongest Bragg peak is over half a perfect crystal's. Glassy ones have 0.15 to 0.4 of it, and some lie between.", "The hybrid's gaps of these glasses can miss those of real films by about 2 eV either way. Silica's is 9.9 eV against a measured 8.9 (Afanas'ev and Stesmans, 2000), and MgO's barriers on GaN are 2.3 eV for holes and 0.1 for electrons, against a measured 1.2 and 2.8 (Supardan and colleagues, 2019)."], "against_photoemission": "This very pair wasn't compared. In the check's TiO₂ on GaN, the insulator's conduction edge over the channel's valence edge is 0.53 eV above one group's measured value, and the barrier for holes is 0.34 eV above one group's measured value. This design may miss by another amount.", "quench_ps": 13.8, "partly_crystallised": false, "strongest_bragg_peak_of_the_cations": 0.261, "barriers_ev": {"electrons": 0.756, "holes": 1.317}, "r2scan_gap_at_one_k_point_ev": 2.432, "largest_force_left_ev_angstrom": 0.106, "structure_from_learned_potential": {"lattice_angstrom": [[9.567, 5.524, 0.0], [-9.567, 5.524, 0.0], [0.0, 0.0, 45.632]], "sites_fractional": [["Ga", 0.9986, 0.5013, 0.6127], ["Ga", 0.1728, 0.8396, 0.6181], ["Ga", 0.0012, 0.0012, 0.6133], ["Ga", 0.1708, 0.3376, 0.6141], ["Ga", 0.3356, 0.6672, 0.6129], ["Ga", 0.3346, 0.168, 0.6143], ["Ga", 0.4995, 0.5007, 0.6151], ["Ga", 0.6721, 0.8344, 0.6143], ["Ga", 0.502, 0.0055, 0.6151], ["Ga", 0.6667, 0.3358, 0.6149], ["Ga", 0.8317, 0.6642, 0.6152], ["Ga", 0.8337, 0.1659, 0.6132], ["N", 0.1685, 0.6712, 0.6017], ["N", 0.3342, 0.0018, 0.6003], ["N", 0.1685, 0.1684, 0.6002], ["N", 0.3357, 0.501, 0.5994], ["N", 0.5046, 0.8383, 0.6019], ["N", 0.4997, 0.3344, 0.6007], ["N", 0.6658, 0.6656, 0.6004], ["N", 0.8354, 1.0, 0.5992], ["N", 0.6685, 0.1705, 0.6008], ["N", 0.8311, 0.5, 0.5993], ["N", 0.0021, 0.8323, 0.6025], ["N", 0.0019, 0.334, 0.6008], ["Ga", 0.1669, 0.6682, 0.5584], ["Ga", 0.3329, 0.9999, 0.5581], ["Ga", 0.1673, 0.167, 0.5578], ["Ga", 0.334, 0.4997, 0.5574], ["Ga", 0.5013, 0.8347, 0.5583], ["Ga", 0.5, 0.3336, 0.5581], ["Ga", 0.6665, 0.6661, 0.558], ["Ga", 0.8336, 0.9997, 0.5573], ["Ga", 0.6666, 0.1674, 0.5581], ["Ga", 0.8322, 0.4999, 0.5575], ["Ga", 0.0006, 0.8326, 0.5589], ["Ga", 0.0005, 0.3332, 0.5579], ["N", 0.0, 0.5, 0.5439], ["N", 0.1667, 0.8333, 0.5439], ["N", 0.0, 0.0, 0.5439], ["N", 0.1667, 0.3333, 0.5439], ["N", 0.3333, 0.6667, 0.5439], ["N", 0.3333, 0.1667, 0.5439], ["N", 0.5, 0.5, 0.5439], ["N", 0.6667, 0.8333, 0.5439], ["N", 0.5, 0.0, 0.5439], ["N", 0.6667, 0.3333, 0.5439], ["N", 0.8333, 0.6667, 0.5439], ["N", 0.8333, 0.1667, 0.5439], ["Ga", 0.0, 0.5, 0.501], ["Ga", 0.1667, 0.8333, 0.501], ["Ga", 0.0, 0.0, 0.501], ["Ga", 0.1667, 0.3333, 0.501], ["Ga", 0.3333, 0.6667, 0.501], ["Ga", 0.3333, 0.1667, 0.501], ["Ga", 0.5, 0.5, 0.501], ["Ga", 0.6667, 0.8333, 0.501], ["Ga", 0.5, 0.0, 0.501], ["Ga", 0.6667, 0.3333, 0.501], ["Ga", 0.8333, 0.6667, 0.501], ["Ga", 0.8333, 0.1667, 0.501], ["N", 0.1667, 0.6667, 0.487], ["N", 0.3333, 1.0, 0.487], ["N", 0.1667, 0.1667, 0.487], ["N", 0.3333, 0.5, 0.487], ["N", 0.5, 0.8333, 0.487], ["N", 0.5, 0.3333, 0.487], ["N", 0.6667, 0.6667, 0.487], ["N", 0.8333, 1.0, 0.487], ["N", 0.6667, 0.1667, 0.487], ["N", 0.8333, 0.5, 0.487], ["N", 0.0, 0.8333, 0.487], ["N", 1.0, 0.3333, 0.487], ["Ga", 0.1667, 0.6667, 0.4441], ["Ga", 0.3333, 1.0, 0.4441], ["Ga", 0.1667, 0.1667, 0.4441], ["Ga", 0.3333, 0.5, 0.4441], ["Ga", 0.5, 0.8333, 0.4441], ["Ga", 0.5, 0.3333, 0.4441], ["Ga", 0.6667, 0.6667, 0.4441], ["Ga", 0.8333, 1.0, 0.4441], ["Ga", 0.6667, 0.1667, 0.4441], ["Ga", 0.8333, 0.5, 0.4441], ["Ga", 0.0, 0.8333, 0.4441], ["Ga", 1.0, 0.3333, 0.4441], ["N", 0.0, 0.5, 0.4301], ["N", 0.1667, 0.8333, 0.4301], ["N", 0.0, 0.0, 0.4301], ["N", 0.1667, 0.3333, 0.4301], ["N", 0.3333, 0.6667, 0.4301], ["N", 0.3333, 0.1667, 0.4301], ["N", 0.5, 0.5, 0.4301], ["N", 0.6667, 0.8333, 0.4301], ["N", 0.5, 0.0, 0.4301], ["N", 0.6667, 0.3333, 0.4301], ["N", 0.8333, 0.6667, 0.4301], ["N", 0.8333, 0.1667, 0.4301], ["Ga", 0.0, 0.5, 0.3872], ["Ga", 0.1667, 0.8333, 0.3872], ["Ga", 0.0, 0.0, 0.3872], ["Ga", 0.1667, 0.3333, 0.3872], ["Ga", 0.3333, 0.6667, 0.3872], ["Ga", 0.3333, 0.1667, 0.3872], ["Ga", 0.5, 0.5, 0.3872], ["Ga", 0.6667, 0.8333, 0.3872], ["Ga", 0.5, 0.0, 0.3872], ["Ga", 0.6667, 0.3333, 0.3872], ["Ga", 0.8333, 0.6667, 0.3872], ["Ga", 0.8333, 0.1667, 0.3872], ["N", 0.1667, 0.6667, 0.3732], ["N", 0.3333, 1.0, 0.3732], ["N", 0.1667, 0.1667, 0.3732], ["N", 0.3333, 0.5, 0.3732], ["N", 0.5, 0.8333, 0.3732], ["N", 0.5, 0.3333, 0.3732], ["N", 0.6667, 0.6667, 0.3732], ["N", 0.8333, 1.0, 0.3732], ["N", 0.6667, 0.1667, 0.3732], ["N", 0.8333, 0.5, 0.3732], ["N", 0.0, 0.8333, 0.3732], ["N", 1.0, 0.3333, 0.3732], ["H", 0.3333, 1.0, 0.3508], ["H", 0.1667, 0.1667, 0.3508], ["H", 0.3333, 0.5, 0.3508], ["H", 0.5, 0.8333, 0.3508], ["H", 0.6667, 0.6667, 0.3508], ["H", 0.6667, 0.1667, 0.3508], ["H", 0.8333, 0.5, 0.3508], ["H", 0.0, 0.8333, 0.3508], ["H", 1.0, 0.3333, 0.3508], ["Ga", 0.9989, 0.5002, 0.0002], ["Ga", 0.158, 0.8279, 0.9994], ["Ga", 0.998, 0.0013, 0.9997], ["Ga", 0.1629, 0.3293, 0.9988], ["Ga", 0.3332, 0.666, 0.0007], ["Ga", 0.3323, 0.1676, 0.999], ["Ga", 0.4997, 0.5004, 0.0029], ["Ga", 0.6656, 0.8303, 0.0031], ["Ga", 0.4997, 0.9969, 0.999], ["Ga", 0.6663, 0.3313, 0.0009], ["Ga", 0.8273, 0.6687, 0.001], ["Ga", 0.8305, 0.1676, 0.0005], ["N", 0.1653, 0.6653, 0.0138], ["N", 0.3295, 0.9965, 0.0116], ["N", 0.1668, 0.1653, 0.014], ["N", 0.3295, 0.4962, 0.0136], ["N", 0.499, 0.8324, 0.0154], ["N", 0.4998, 0.332, 0.0147], ["N", 0.6647, 0.665, 0.0167], ["N", 0.8304, 0.0009, 0.0144], ["N", 0.663, 0.1644, 0.0143], ["N", 0.8321, 0.5022, 0.0137], ["N", 0.9949, 0.8342, 0.0144], ["N", 0.9987, 0.3348, 0.0143], ["Ga", 0.1665, 0.6665, 0.0567], ["Ga", 0.333, 0.9997, 0.0558], ["Ga", 0.167, 0.1667, 0.0565], ["Ga", 0.3321, 0.4991, 0.0567], ["Ga", 0.4998, 0.8335, 0.0574], ["Ga", 0.4999, 0.3326, 0.0571], ["Ga", 0.667, 0.6665, 0.0584], ["Ga", 0.8335, 0.0006, 0.057], ["Ga", 0.6662, 0.1659, 0.0569], ["Ga", 0.8333, 0.5004, 0.0568], ["Ga", 0.9994, 0.8339, 0.0569], ["Ga", 0.0003, 0.3338, 0.0567], ["N", 0.0, 0.5, 0.0709], ["N", 0.1667, 0.8333, 0.0709], ["N", 0.0, 0.0, 0.0709], ["N", 0.1667, 0.3333, 0.0709], ["N", 0.3333, 0.6667, 0.0709], ["N", 0.3333, 0.1667, 0.0709], ["N", 0.5, 0.5, 0.0709], ["N", 0.6667, 0.8333, 0.0709], ["N", 0.5, 0.0, 0.0709], ["N", 0.6667, 0.3333, 0.0709], ["N", 0.8333, 0.6667, 0.0709], ["N", 0.8333, 0.1667, 0.0709], ["Ga", 0.0, 0.5, 0.1138], ["Ga", 0.1667, 0.8333, 0.1138], ["Ga", 0.0, 0.0, 0.1138], ["Ga", 0.1667, 0.3333, 0.1138], ["Ga", 0.3333, 0.6667, 0.1138], ["Ga", 0.3333, 0.1667, 0.1138], ["Ga", 0.5, 0.5, 0.1138], ["Ga", 0.6667, 0.8333, 0.1138], ["Ga", 0.5, 0.0, 0.1138], ["Ga", 0.6667, 0.3333, 0.1138], ["Ga", 0.8333, 0.6667, 0.1138], ["Ga", 0.8333, 0.1667, 0.1138], ["N", 0.1667, 0.6667, 0.1279], ["N", 0.3333, 1.0, 0.1279], ["N", 0.1667, 0.1667, 0.1279], ["N", 0.3333, 0.5, 0.1279], ["N", 0.5, 0.8333, 0.1279], ["N", 0.5, 0.3333, 0.1279], ["N", 0.6667, 0.6667, 0.1279], ["N", 0.8333, 1.0, 0.1279], ["N", 0.6667, 0.1667, 0.1279], ["N", 0.8333, 0.5, 0.1279], ["N", 0.0, 0.8333, 0.1279], ["N", 1.0, 0.3333, 0.1279], ["Ga", 0.1667, 0.6667, 0.1707], ["Ga", 0.3333, 1.0, 0.1707], ["Ga", 0.1667, 0.1667, 0.1707], ["Ga", 0.3333, 0.5, 0.1707], ["Ga", 0.5, 0.8333, 0.1707], ["Ga", 0.5, 0.3333, 0.1707], ["Ga", 0.6667, 0.6667, 0.1707], ["Ga", 0.8333, 1.0, 0.1707], ["Ga", 0.6667, 0.1667, 0.1707], ["Ga", 0.8333, 0.5, 0.1707], ["Ga", 0.0, 0.8333, 0.1707], ["Ga", 1.0, 0.3333, 0.1707], ["N", 0.0, 0.5, 0.1848], ["N", 0.1667, 0.8333, 0.1848], ["N", 0.0, 0.0, 0.1848], ["N", 0.1667, 0.3333, 0.1848], ["N", 0.3333, 0.6667, 0.1848], ["N", 0.3333, 0.1667, 0.1848], ["N", 0.5, 0.5, 0.1848], ["N", 0.6667, 0.8333, 0.1848], ["N", 0.5, 0.0, 0.1848], ["N", 0.6667, 0.3333, 0.1848], ["N", 0.8333, 0.6667, 0.1848], ["N", 0.8333, 0.1667, 0.1848], ["Ga", 0.0, 0.5, 0.2277], ["Ga", 0.1667, 0.8333, 0.2277], ["Ga", 0.0, 0.0, 0.2277], ["Ga", 0.1667, 0.3333, 0.2277], ["Ga", 0.3333, 0.6667, 0.2277], ["Ga", 0.3333, 0.1667, 0.2277], ["Ga", 0.5, 0.5, 0.2277], ["Ga", 0.6667, 0.8333, 0.2277], ["Ga", 0.5, 0.0, 0.2277], ["Ga", 0.6667, 0.3333, 0.2277], ["Ga", 0.8333, 0.6667, 0.2277], ["Ga", 0.8333, 0.1667, 0.2277], ["N", 0.1667, 0.6667, 0.2417], ["N", 0.3333, 1.0, 0.2417], ["N", 0.1667, 0.1667, 0.2417], ["N", 0.3333, 0.5, 0.2417], ["N", 0.5, 0.8333, 0.2417], ["N", 0.5, 0.3333, 0.2417], ["N", 0.6667, 0.6667, 0.2417], ["N", 0.8333, 1.0, 0.2417], ["N", 0.6667, 0.1667, 0.2417], ["N", 0.8333, 0.5, 0.2417], ["N", 0.0, 0.8333, 0.2417], ["N", 1.0, 0.3333, 0.2417], ["H", 0.3333, 1.0, 0.264], ["H", 0.1667, 0.1667, 0.264], ["H", 0.3333, 0.5, 0.264], ["H", 0.5, 0.8333, 0.264], ["H", 0.6667, 0.6667, 0.264], ["H", 0.6667, 0.1667, 0.264], ["H", 0.8333, 0.5, 0.264], ["H", 0.0, 0.8333, 0.264], ["H", 1.0, 0.3333, 0.264], ["O", 0.3647, 0.2107, 0.9594], ["Ti", 0.9854, 0.1573, 0.9403], ["Ti", 0.5224, 0.8678, 0.72], ["O", 0.5109, 0.7596, 0.7518], ["B", 0.651, 0.6589, 0.9498], ["O", 0.158, 0.8694, 0.8608], ["O", 0.6071, 0.0371, 0.7528], ["O", 0.0298, 0.3234, 0.7507], ["O", 0.4247, 0.1655, 0.769], ["O", 0.5316, 0.663, 0.6978], ["O", 0.7186, 0.486, 0.7954], ["O", 0.3462, 0.7274, 0.7038], ["O", 0.511, 0.0049, 0.8553], ["Ti", 0.9639, 0.7733, 0.8687], ["B", 0.1387, 0.376, 0.7699], ["O", 0.978, 0.6238, 0.7021], ["Ti", 0.7027, 0.4865, 0.7555], ["O", 0.6184, 0.6588, 0.9198], ["Ti", 0.5233, 0.3641, 0.6803], ["Ti", 0.1674, 0.6784, 0.7168], ["O", 0.1965, 0.1088, 0.7075], ["Ti", 0.8606, 0.3466, 0.9358], ["O", 0.0574, 0.1575, 0.9002], ["O", 0.1747, 0.0459, 0.8301], ["O", 0.8066, 0.6327, 0.655], ["O", 0.9562, 0.4854, 0.6513], ["O", 0.9924, 0.1611, 0.8467], ["Ti", 0.9446, 0.6558, 0.9406], ["O", 0.017, 0.5661, 0.8105], ["O", 0.048, 0.4054, 0.8574], ["B", 0.9575, 0.9967, 0.7673], ["B", 0.2352, 0.0027, 0.8518], ["Ti", 0.4574, 0.5872, 0.7649], ["O", 0.7919, 0.6682, 0.9583], ["O", 0.5063, 0.5961, 0.8043], ["O", 0.6653, 0.326, 0.9597], ["O", 0.9954, 0.1721, 0.6955], ["O", 0.286, 0.4728, 0.9013], ["O", 0.0048, 0.9082, 0.7583], ["Ti", 0.1372, 0.2082, 0.822], ["Ti", 0.529, 0.1501, 0.7394], ["Ti", 0.3568, 0.0187, 0.678], ["O", 0.9897, 0.7366, 0.9063], ["O", 0.6439, 0.7776, 0.9634], ["O", 0.0206, 0.0547, 0.7938], ["Ti", 0.1851, 0.6867, 0.7944], ["Ti", 0.8821, 0.2689, 0.8393], ["B", 0.3559, 0.2379, 0.7736], ["O", 0.8178, 0.5889, 0.8619], ["O", 0.4877, 0.0325, 0.6545], ["O", 0.5244, 0.975, 0.9597], ["O", 0.6722, 0.5013, 0.7003], ["O", 0.3296, 0.1733, 0.6559], ["O", 0.4523, 0.7695, 0.9058], ["O", 0.8907, 0.8811, 0.8719], ["O", 0.8536, 0.0107, 0.7561], ["Ti", 0.8468, 0.5386, 0.8235], ["Ti", 0.5087, 0.8201, 0.9441], ["O", 0.8045, 0.1154, 0.6519], ["O", 0.2706, 0.4801, 0.7619], ["Ti", 0.8327, 0.0112, 0.6762], ["O", 0.6408, 0.8887, 0.8025], ["O", 0.1652, 0.6444, 0.7555], ["O", 0.2794, 0.2468, 0.7508], ["O", 0.9692, 0.5019, 0.9588], ["Ti", 0.9728, 0.7794, 0.7237], ["O", 0.3629, 0.0991, 0.8622], ["Ti", 0.9979, 0.328, 0.7112], ["Ti", 0.4382, 0.4344, 0.8324], ["Ti", 0.6737, 0.4003, 0.8813], ["Ti", 0.7319, 0.0384, 0.7793], ["O", 0.8499, 0.3413, 0.7006], ["O", 0.8086, 0.4514, 0.9117], ["O", 0.8173, 0.1901, 0.8029], ["O", 0.5597, 0.4039, 0.8483], ["O", 0.5478, 0.5029, 0.751], ["O", 0.3434, 0.6371, 0.6518], ["Ti", 0.8407, 0.4803, 0.678], ["Ti", 0.1613, 0.1803, 0.6729], ["O", 0.5029, 0.4996, 0.6563], ["O", 0.59, 0.2097, 0.8833], ["O", 0.6519, 0.3473, 0.6557], ["O", 0.3586, 0.6848, 0.9611], ["O", 0.2108, 0.8801, 0.6577], ["O", 0.1989, 0.3437, 0.6543], ["Ti", 0.5144, 0.7505, 0.8268], ["O", 0.5424, 0.5168, 0.9625], ["O", 0.8424, 0.1964, 0.9602], ["O", 0.8028, 0.0123, 0.9163], ["O", 0.7213, 0.8307, 0.6534], ["O", 0.2614, 0.3311, 0.851], ["O", 0.789, 0.3656, 0.8433], ["O", 0.6886, 0.9585, 0.7016], ["O", 0.1182, 0.3319, 0.7985], ["Ti", 0.1284, 0.3433, 0.8833], ["O", 0.4736, 0.2104, 0.7047], ["O", 0.3501, 0.2945, 0.8002], ["O", 0.4799, 0.603, 0.8564], ["O", 0.5366, 0.3922, 0.9065], ["O", 0.1954, 0.8547, 0.7926], ["O", 0.8664, 0.6441, 0.7495], ["B", 0.4873, 0.1053, 0.8675], ["O", 0.6256, 0.8746, 0.8584], ["Ti", 0.8766, 0.0323, 0.8825], ["Ti", 0.6966, 0.6833, 0.68], ["B", 0.2783, 0.2358, 0.7209], ["O", 0.085, 0.7768, 0.9622], ["O", 0.0138, 0.0319, 0.6538], ["Ti", 0.4648, 0.6186, 0.8967], ["O", 0.6824, 0.3188, 0.7451], ["O", 0.3451, 0.7187, 0.8146], ["O", 0.8513, 0.8126, 0.7012], ["O", 0.1277, 0.3, 0.9598], ["O", 0.9373, 0.7569, 0.8207], ["O", 0.4411, 0.9818, 0.7131], ["O", 0.9789, 0.3269, 0.9128], ["B", 0.6298, 0.9982, 0.8598], ["Ti", 0.3474, 0.5543, 0.6833], ["O", 0.1519, 0.4899, 0.7004], ["Ti", 0.5216, 0.3485, 0.9448], ["Ti", 0.0657, 0.9017, 0.8008], ["O", 0.9794, 0.0168, 0.9606], ["O", 0.7609, 0.1156, 0.8647], ["O", 0.1626, 0.8417, 0.7207], ["O", 0.3334, 0.3505, 0.7016]]}, "structure_after_r2scan": {"lattice_angstrom": [[9.567, 5.524, 0.0], [-9.567, 5.524, 0.0], [0.0, 0.0, 45.632]], "sites_fractional": [["Ga", 0.9976, 0.4971, 0.6126], ["Ga", 0.1724, 0.8362, 0.618], ["Ga", 0.0003, 0.998, 0.6133], ["Ga", 0.1708, 0.3349, 0.6142], ["Ga", 0.3355, 0.6643, 0.6133], ["Ga", 0.3339, 0.1646, 0.6142], ["Ga", 0.4993, 0.4975, 0.6151], ["Ga", 0.6716, 0.8308, 0.6146], ["Ga", 0.5022, 0.0026, 0.6145], ["Ga", 0.6665, 0.3328, 0.6144], ["Ga", 0.8312, 0.6608, 0.6152], ["Ga", 0.8328, 0.1629, 0.6133], ["N", 0.1681, 0.6677, 0.602], ["N", 0.3339, 0.999, 0.6003], ["N", 0.168, 0.1657, 0.6004], ["N", 0.3356, 0.4985, 0.5995], ["N", 0.5044, 0.835, 0.6019], ["N", 0.4992, 0.3315, 0.6007], ["N", 0.6656, 0.6627, 0.6005], ["N", 0.8345, 0.9968, 0.5994], ["N", 0.6685, 0.1679, 0.6005], ["N", 0.831, 0.4974, 0.5993], ["N", 0.0019, 0.8296, 0.6025], ["N", 0.0017, 0.3302, 0.6007], ["Ga", 0.167, 0.6679, 0.5585], ["Ga", 0.3329, 0.9997, 0.5581], ["Ga", 0.1672, 0.1668, 0.5579], ["Ga", 0.334, 0.4994, 0.5575], ["Ga", 0.5013, 0.8342, 0.5584], ["Ga", 0.4999, 0.3333, 0.5581], ["Ga", 0.6664, 0.6658, 0.5581], ["Ga", 0.8334, 0.9993, 0.5574], ["Ga", 0.6667, 0.1672, 0.5579], ["Ga", 0.8323, 0.4997, 0.5574], ["Ga", 0.0005, 0.8323, 0.5589], ["Ga", 0.0005, 0.3326, 0.5579], ["N", 0.0, 0.5, 0.5439], ["N", 0.1667, 0.8333, 0.5439], ["N", 0.0, 0.0, 0.5439], ["N", 0.1667, 0.3333, 0.5439], ["N", 0.3333, 0.6667, 0.5439], ["N", 0.3333, 0.1667, 0.5439], ["N", 0.5, 0.5, 0.5439], ["N", 0.6667, 0.8333, 0.5439], ["N", 0.5, 0.0, 0.5439], ["N", 0.6667, 0.3333, 0.5439], ["N", 0.8333, 0.6667, 0.5439], ["N", 0.8333, 0.1667, 0.5439], ["Ga", 0.0, 0.5, 0.501], ["Ga", 0.1667, 0.8333, 0.501], ["Ga", 0.0, 0.0, 0.501], ["Ga", 0.1667, 0.3333, 0.501], ["Ga", 0.3333, 0.6667, 0.501], ["Ga", 0.3333, 0.1667, 0.501], ["Ga", 0.5, 0.5, 0.501], ["Ga", 0.6667, 0.8333, 0.501], ["Ga", 0.5, 0.0, 0.501], ["Ga", 0.6667, 0.3333, 0.501], ["Ga", 0.8333, 0.6667, 0.501], ["Ga", 0.8333, 0.1667, 0.501], ["N", 0.1667, 0.6667, 0.487], ["N", 0.3333, 1.0, 0.487], ["N", 0.1667, 0.1667, 0.487], ["N", 0.3333, 0.5, 0.487], ["N", 0.5, 0.8333, 0.487], ["N", 0.5, 0.3333, 0.487], ["N", 0.6667, 0.6667, 0.487], ["N", 0.8333, 1.0, 0.487], ["N", 0.6667, 0.1667, 0.487], ["N", 0.8333, 0.5, 0.487], ["N", 0.0, 0.8333, 0.487], ["N", 1.0, 0.3333, 0.487], ["Ga", 0.1667, 0.6667, 0.4441], ["Ga", 0.3333, 1.0, 0.4441], ["Ga", 0.1667, 0.1667, 0.4441], ["Ga", 0.3333, 0.5, 0.4441], ["Ga", 0.5, 0.8333, 0.4441], ["Ga", 0.5, 0.3333, 0.4441], ["Ga", 0.6667, 0.6667, 0.4441], ["Ga", 0.8333, 1.0, 0.4441], ["Ga", 0.6667, 0.1667, 0.4441], ["Ga", 0.8333, 0.5, 0.4441], ["Ga", 0.0, 0.8333, 0.4441], ["Ga", 1.0, 0.3333, 0.4441], ["N", 0.0, 0.5, 0.4301], ["N", 0.1667, 0.8333, 0.4301], ["N", 0.0, 0.0, 0.4301], ["N", 0.1667, 0.3333, 0.4301], ["N", 0.3333, 0.6667, 0.4301], ["N", 0.3333, 0.1667, 0.4301], ["N", 0.5, 0.5, 0.4301], ["N", 0.6667, 0.8333, 0.4301], ["N", 0.5, 0.0, 0.4301], ["N", 0.6667, 0.3333, 0.4301], ["N", 0.8333, 0.6667, 0.4301], ["N", 0.8333, 0.1667, 0.4301], ["Ga", 0.0, 0.5, 0.3872], ["Ga", 0.1667, 0.8333, 0.3872], ["Ga", 0.0, 0.0, 0.3872], ["Ga", 0.1667, 0.3333, 0.3872], ["Ga", 0.3333, 0.6667, 0.3872], ["Ga", 0.3333, 0.1667, 0.3872], ["Ga", 0.5, 0.5, 0.3872], ["Ga", 0.6667, 0.8333, 0.3872], ["Ga", 0.5, 0.0, 0.3872], ["Ga", 0.6667, 0.3333, 0.3872], ["Ga", 0.8333, 0.6667, 0.3872], ["Ga", 0.8333, 0.1667, 0.3872], ["N", 0.1667, 0.6667, 0.3732], ["N", 0.3333, 1.0, 0.3732], ["N", 0.1667, 0.1667, 0.3732], ["N", 0.3333, 0.5, 0.3732], ["N", 0.5, 0.8333, 0.3732], ["N", 0.5, 0.3333, 0.3732], ["N", 0.6667, 0.6667, 0.3732], ["N", 0.8333, 1.0, 0.3732], ["N", 0.6667, 0.1667, 0.3732], ["N", 0.8333, 0.5, 0.3732], ["N", 0.0, 0.8333, 0.3732], ["N", 1.0, 0.3333, 0.3732], ["H", 0.3333, 1.0, 0.3508], ["H", 0.1667, 0.1667, 0.3508], ["H", 0.3333, 0.5, 0.3508], ["H", 0.5, 0.8333, 0.3508], ["H", 0.6667, 0.6667, 0.3508], ["H", 0.6667, 0.1667, 0.3508], ["H", 0.8333, 0.5, 0.3508], ["H", 0.0, 0.8333, 0.3508], ["H", 1.0, 0.3333, 0.3508], ["Ga", 0.999, 0.5041, 0.0004], ["Ga", 0.1617, 0.8343, 0.0001], ["Ga", 0.9999, 0.0037, 0.9996], ["Ga", 0.1653, 0.3319, 0.9992], ["Ga", 0.3314, 0.6674, 0.0014], ["Ga", 0.3342, 0.1707, 0.9989], ["Ga", 0.5007, 0.5031, 0.0022], ["Ga", 0.6657, 0.8323, 0.0025], ["Ga", 0.5008, 0.0006, 0.9998], ["Ga", 0.6677, 0.3349, 0.001], ["Ga", 0.8259, 0.6703, 0.0013], ["Ga", 0.8328, 0.1706, 0.9996], ["N", 0.1646, 0.6689, 0.0141], ["N", 0.332, 0.001, 0.0125], ["N", 0.1681, 0.1671, 0.0142], ["N", 0.3315, 0.4992, 0.0138], ["N", 0.4996, 0.8341, 0.0153], ["N", 0.5011, 0.3357, 0.0147], ["N", 0.6645, 0.6676, 0.0165], ["N", 0.8314, 0.0032, 0.0137], ["N", 0.6663, 0.1681, 0.0141], ["N", 0.8328, 0.5053, 0.0141], ["N", 0.9951, 0.8354, 0.0143], ["N", 0.0002, 0.3382, 0.0139], ["Ga", 0.1662, 0.6669, 0.0569], ["Ga", 0.3333, 0.0005, 0.0561], ["Ga", 0.1672, 0.1667, 0.0566], ["Ga", 0.3326, 0.4993, 0.0568], ["Ga", 0.5, 0.8337, 0.0573], ["Ga", 0.4999, 0.3332, 0.057], ["Ga", 0.6667, 0.6667, 0.0583], ["Ga", 0.8335, 0.0009, 0.0567], ["Ga", 0.6668, 0.1665, 0.0568], ["Ga", 0.8333, 0.5008, 0.0569], ["Ga", 0.9993, 0.834, 0.0569], ["Ga", 0.0003, 0.3341, 0.0566], ["N", 0.0, 0.5, 0.0709], ["N", 0.1667, 0.8333, 0.0709], ["N", 0.0, 0.0, 0.0709], ["N", 0.1667, 0.3333, 0.0709], ["N", 0.3333, 0.6667, 0.0709], ["N", 0.3333, 0.1667, 0.0709], ["N", 0.5, 0.5, 0.0709], ["N", 0.6667, 0.8333, 0.0709], ["N", 0.5, 0.0, 0.0709], ["N", 0.6667, 0.3333, 0.0709], ["N", 0.8333, 0.6667, 0.0709], ["N", 0.8333, 0.1667, 0.0709], ["Ga", 0.0, 0.5, 0.1138], ["Ga", 0.1667, 0.8333, 0.1138], ["Ga", 0.0, 0.0, 0.1138], ["Ga", 0.1667, 0.3333, 0.1138], ["Ga", 0.3333, 0.6667, 0.1138], ["Ga", 0.3333, 0.1667, 0.1138], ["Ga", 0.5, 0.5, 0.1138], ["Ga", 0.6667, 0.8333, 0.1138], ["Ga", 0.5, 0.0, 0.1138], ["Ga", 0.6667, 0.3333, 0.1138], ["Ga", 0.8333, 0.6667, 0.1138], ["Ga", 0.8333, 0.1667, 0.1138], ["N", 0.1667, 0.6667, 0.1279], ["N", 0.3333, 1.0, 0.1279], ["N", 0.1667, 0.1667, 0.1279], ["N", 0.3333, 0.5, 0.1279], ["N", 0.5, 0.8333, 0.1279], ["N", 0.5, 0.3333, 0.1279], ["N", 0.6667, 0.6667, 0.1279], ["N", 0.8333, 1.0, 0.1279], ["N", 0.6667, 0.1667, 0.1279], ["N", 0.8333, 0.5, 0.1279], ["N", 0.0, 0.8333, 0.1279], ["N", 1.0, 0.3333, 0.1279], ["Ga", 0.1667, 0.6667, 0.1707], ["Ga", 0.3333, 1.0, 0.1707], ["Ga", 0.1667, 0.1667, 0.1707], ["Ga", 0.3333, 0.5, 0.1707], ["Ga", 0.5, 0.8333, 0.1707], ["Ga", 0.5, 0.3333, 0.1707], ["Ga", 0.6667, 0.6667, 0.1707], ["Ga", 0.8333, 1.0, 0.1707], ["Ga", 0.6667, 0.1667, 0.1707], ["Ga", 0.8333, 0.5, 0.1707], ["Ga", 0.0, 0.8333, 0.1707], ["Ga", 1.0, 0.3333, 0.1707], ["N", 0.0, 0.5, 0.1848], ["N", 0.1667, 0.8333, 0.1848], ["N", 0.0, 0.0, 0.1848], ["N", 0.1667, 0.3333, 0.1848], ["N", 0.3333, 0.6667, 0.1848], ["N", 0.3333, 0.1667, 0.1848], ["N", 0.5, 0.5, 0.1848], ["N", 0.6667, 0.8333, 0.1848], ["N", 0.5, 0.0, 0.1848], ["N", 0.6667, 0.3333, 0.1848], ["N", 0.8333, 0.6667, 0.1848], ["N", 0.8333, 0.1667, 0.1848], ["Ga", 0.0, 0.5, 0.2277], ["Ga", 0.1667, 0.8333, 0.2277], ["Ga", 0.0, 0.0, 0.2277], ["Ga", 0.1667, 0.3333, 0.2277], ["Ga", 0.3333, 0.6667, 0.2277], ["Ga", 0.3333, 0.1667, 0.2277], ["Ga", 0.5, 0.5, 0.2277], ["Ga", 0.6667, 0.8333, 0.2277], ["Ga", 0.5, 0.0, 0.2277], ["Ga", 0.6667, 0.3333, 0.2277], ["Ga", 0.8333, 0.6667, 0.2277], ["Ga", 0.8333, 0.1667, 0.2277], ["N", 0.1667, 0.6667, 0.2417], ["N", 0.3333, 1.0, 0.2417], ["N", 0.1667, 0.1667, 0.2417], ["N", 0.3333, 0.5, 0.2417], ["N", 0.5, 0.8333, 0.2417], ["N", 0.5, 0.3333, 0.2417], ["N", 0.6667, 0.6667, 0.2417], ["N", 0.8333, 1.0, 0.2417], ["N", 0.6667, 0.1667, 0.2417], ["N", 0.8333, 0.5, 0.2417], ["N", 0.0, 0.8333, 0.2417], ["N", 1.0, 0.3333, 0.2417], ["H", 0.3333, 1.0, 0.264], ["H", 0.1667, 0.1667, 0.264], ["H", 0.3333, 0.5, 0.264], ["H", 0.5, 0.8333, 0.264], ["H", 0.6667, 0.6667, 0.264], ["H", 0.6667, 0.1667, 0.264], ["H", 0.8333, 0.5, 0.264], ["H", 0.0, 0.8333, 0.264], ["H", 1.0, 0.3333, 0.264], ["O", 0.3707, 0.2116, 0.9596], ["Ti", 0.0032, 0.1647, 0.9395], ["Ti", 0.5218, 0.8549, 0.7209], ["O", 0.5203, 0.7494, 0.7528], ["B", 0.6488, 0.6627, 0.949], ["O", 0.1493, 0.8459, 0.8614], ["O", 0.5919, 0.0128, 0.7536], ["O", 0.0275, 0.3131, 0.75], ["O", 0.4057, 0.1349, 0.7682], ["O", 0.5271, 0.6455, 0.6989], ["O", 0.7159, 0.4697, 0.7954], ["O", 0.3465, 0.7138, 0.7053], ["O", 0.5066, 0.9728, 0.8523], ["Ti", 0.9565, 0.7501, 0.8687], ["B", 0.1367, 0.3651, 0.7691], ["O", 0.9824, 0.619, 0.699], ["Ti", 0.7023, 0.4645, 0.7556], ["O", 0.6195, 0.6615, 0.9185], ["Ti", 0.5204, 0.3517, 0.6798], ["Ti", 0.1674, 0.6698, 0.716], ["O", 0.1897, 0.1017, 0.7078], ["Ti", 0.8842, 0.3567, 0.9352], ["O", 0.0802, 0.1705, 0.8989], ["O", 0.1588, 0.0195, 0.8301], ["O", 0.8037, 0.623, 0.6546], ["O", 0.9512, 0.4671, 0.6509], ["O", 0.9837, 0.1303, 0.843], ["Ti", 0.9616, 0.6794, 0.9436], ["O", 0.0149, 0.5473, 0.8104], ["O", 0.0401, 0.3751, 0.857], ["B", 0.9542, 0.9784, 0.7664], ["B", 0.2249, 0.976, 0.8502], ["Ti", 0.4564, 0.5687, 0.7614], ["O", 0.7966, 0.6781, 0.9586], ["O", 0.4997, 0.5703, 0.8009], ["O", 0.6728, 0.3398, 0.9604], ["O", 0.9915, 0.1641, 0.695], ["O", 0.3128, 0.507, 0.8965], ["O", 0.9797, 0.8717, 0.7593], ["Ti", 0.1377, 0.1937, 0.8203], ["Ti", 0.5166, 0.1281, 0.7392], ["Ti", 0.3598, 0.0113, 0.6773], ["O", 0.9819, 0.7034, 0.906], ["O", 0.6365, 0.7779, 0.9627], ["O", 0.0401, 0.0497, 0.7895], ["Ti", 0.1801, 0.6657, 0.7933], ["Ti", 0.8746, 0.2385, 0.8381], ["B", 0.3463, 0.2156, 0.7732], ["O", 0.8121, 0.5643, 0.8615], ["O", 0.4911, 0.0276, 0.654], ["O", 0.523, 0.9809, 0.9607], ["O", 0.6705, 0.4872, 0.6995], ["O", 0.3268, 0.1652, 0.6558], ["O", 0.4615, 0.7911, 0.9073], ["O", 0.8943, 0.8668, 0.8756], ["O", 0.8491, 0.9949, 0.7566], ["Ti", 0.8441, 0.5166, 0.8235], ["Ti", 0.495, 0.8195, 0.9459], ["O", 0.8002, 0.1098, 0.652], ["O", 0.2678, 0.4701, 0.7612], ["Ti", 0.8291, 0.0047, 0.6757], ["O", 0.6471, 0.8736, 0.8051], ["O", 0.1568, 0.6265, 0.7545], ["O", 0.2855, 0.2448, 0.7502], ["O", 0.9714, 0.52, 0.9592], ["Ti", 0.9663, 0.7574, 0.7234], ["O", 0.3586, 0.0691, 0.8572], ["Ti", 0.9954, 0.3205, 0.7109], ["Ti", 0.4359, 0.413, 0.8314], ["Ti", 0.6643, 0.3659, 0.879], ["Ti", 0.7221, 0.0146, 0.7792], ["O", 0.8464, 0.3362, 0.7017], ["O", 0.8016, 0.3983, 0.9068], ["O", 0.8116, 0.17, 0.8012], ["O", 0.5537, 0.3735, 0.8464], ["O", 0.5518, 0.4858, 0.7497], ["O", 0.3477, 0.6357, 0.6522], ["Ti", 0.8377, 0.4687, 0.6774], ["Ti", 0.1582, 0.1726, 0.6729], ["O", 0.5008, 0.4912, 0.6562], ["O", 0.5773, 0.1757, 0.8806], ["O", 0.649, 0.3365, 0.6552], ["O", 0.342, 0.6826, 0.9618], ["O", 0.2111, 0.8724, 0.6578], ["O", 0.2001, 0.3392, 0.6545], ["Ti", 0.5075, 0.7194, 0.8239], ["O", 0.5457, 0.5212, 0.9618], ["O", 0.8565, 0.2038, 0.9594], ["O", 0.8292, 0.0318, 0.9152], ["O", 0.7173, 0.8224, 0.6539], ["O", 0.2592, 0.3175, 0.8501], ["O", 0.786, 0.3398, 0.8417], ["O", 0.6865, 0.947, 0.702], ["O", 0.1169, 0.3193, 0.7977], ["Ti", 0.1493, 0.3587, 0.8841], ["O", 0.4673, 0.1971, 0.7045], ["O", 0.3403, 0.2673, 0.8003], ["O", 0.485, 0.5808, 0.853], ["O", 0.5466, 0.3788, 0.9059], ["O", 0.1895, 0.8339, 0.7929], ["O", 0.8711, 0.6121, 0.748], ["B", 0.4804, 0.0731, 0.8637], ["O", 0.5982, 0.8258, 0.8611], ["Ti", 0.9016, 0.033, 0.8818], ["Ti", 0.6929, 0.6714, 0.6798], ["B", 0.2766, 0.2285, 0.7206], ["O", 0.1096, 0.8098, 0.9612], ["O", 0.0096, 0.0239, 0.6538], ["Ti", 0.4925, 0.6572, 0.8918], ["O", 0.672, 0.2927, 0.7458], ["O", 0.3395, 0.6928, 0.8132], ["O", 0.8437, 0.7938, 0.7021], ["O", 0.1431, 0.3045, 0.9602], ["O", 0.9314, 0.7391, 0.8217], ["O", 0.4369, 0.9676, 0.7122], ["O", 0.0197, 0.3513, 0.9153], ["B", 0.6196, 0.9596, 0.8594], ["Ti", 0.3449, 0.5406, 0.6824], ["O", 0.1509, 0.4788, 0.6994], ["Ti", 0.5267, 0.3509, 0.9446], ["Ti", 0.0583, 0.8796, 0.8], ["O", 0.9883, 0.0213, 0.9603], ["O", 0.7537, 0.0726, 0.8621], ["O", 0.1578, 0.8292, 0.7224], ["O", 0.332, 0.3413, 0.701]]}, "definitions": "The barrier for holes is the channel's valence edge less the insulator's, and that for electrons is the insulator's conduction edge less the channel's. By our own rule, the glass's valence edge passes over one filled level for every 20 anions, which in oxides usually puts it 0.2 to 0.7 eV under the highest, and with nitrogen can put it further. Its conduction edge passes over up to as many empty levels that are spread over fewer than ten atoms.", "run_times": ["r²SCAN and HSE06 on the channel's crystal (4 atoms): 11 s on 16 vCPUs (Intel Xeon).", "melt, quench and vibrations of the glass with PET-MAD, 6 runs (116 atoms): 1,890 to 2,376 s each on 4 vCPUs (AMD EPYC).", "r²SCAN relaxation of the glass in the DFT code, 6 runs (116 atoms): 326 to 930 s each on 16 vCPUs (AMD EPYC, Intel Xeon).", "levels of the glass in the DFT code, once with HSE06 and twice with dielectric-dependent PBE0, 6 runs (116 atoms): 415 to 1,456 s each on 16 vCPUs (AMD EPYC, Intel Xeon).", "melt and quench of the insulator on the channel with PET-MAD, 10 runs (293 atoms): 709 to 2,145 s each on 16 vCPUs (AMD EPYC, Intel Xeon).", "r²SCAN relaxation of the stack in the DFT code, 10 runs (383 atoms): 518 to 871 s each on 16 vCPUs (AMD EPYC, Intel Xeon)."]}